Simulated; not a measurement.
{"material": "amorphous Sc₀.₇Sn₀.₃O₁.₄₁N₀.₁₆ on 4H-SiC", "family": "amorphous insulators on GaN and silicon carbide", "design": {"channel": "4H-SiC", "host": "Sc", "guest": "Sn", "share": 0.3, "nitrogen": 0.1}, "what": "band alignment of amorphous Sc₀.₇Sn₀.₃O₁.₄₁N₀.₁₆ on 4H-SiC(0001)", "method": "The line-up is the mean of 10 stacks in r²SCAN, and the insulator's edges are the median of 6 vibrating cells in dielectric-dependent PBE0. All were quenched with the learned potential PET-MAD. The channel's edges are HSE06's, with spin–orbit coupling. The code is our DFT code, but for the channel's lattice and spin–orbit shift and the permittivity, which are VASP's. The interfaces are abrupt, with no interlayer. A stack has a gap if r²SCAN gives it over 0.3 eV at its one k-point. The others are averaged in, and the barriers are unsound if they are the majority. The optical permittivity is from r²SCAN in VASP.", "check_against_measurements": {"summary": "Barriers for holes were compared with 18 photoemission values from three groups, mostly of simple oxides on GaN. A change of insulator within one group's values was 0.63 eV off, against 1.03 eV for predicting no change, but among the metal oxides alone it was hardly better than predicting no change. Barriers for electrons failed the same check (1.6 eV off, no better than no change), and oxynitrides, the interface's own dipole and the other properties are unchecked.", "properties": {"barrier for holes": {"bar": "missed, with an error in a change of 0.63 eV, where 0.5 was allowed and predicting no change gives 1.03", "least_change_taken_as_resolved": "0.65 eV"}}, "failed": {"barrier for electrons": "an error in a change of 1.63 eV, against a bar of 0.50 and 1.60 for predicting no change"}}, "known_limit": "Against 12 measured cases on GaN and SiC, ten of this method's conduction edges were within about 0.8 eV, as often high as low. MgO's was about 3 eV too low, and that of an oxide of Al and Ti 1.5 eV too high. So a change in the barrier for electrons between insulators was no better than predicting none.", "caveats": ["By our own rule, a cell is partly crystallised if its cations' strongest Bragg peak is over half a perfect crystal's. Glassy ones have 0.15 to 0.4 of it, and some lie between.", "The hybrid's gaps of these glasses can miss those of real films by about 2 eV either way. Silica's is 9.9 eV against a measured 8.9 (Afanas'ev and Stesmans, 2000), and MgO's barriers on GaN are 2.3 eV for holes and 0.1 for electrons, against a measured 1.2 and 2.8 (Supardan and colleagues, 2019)."], "percent_of_stacks_with_a_gap": 30.0, "channel_gap_ev": 3.137, "values": {"electron_barrier_ev": null, "hole_barrier_ev": null, "insulator_gap_ev": 3.855}, "standard_errors_of_sampling": {"electron_barrier_ev": 0.153, "hole_barrier_ev": 0.137, "insulator_gap_ev": 0.139}, "partly_crystallised_but_counted_with_the_rest": {"stacks": "0 of 10", "cells_of_the_glass": "0 of 6"}, "definitions": "The barrier for holes is the channel's valence edge less the insulator's, and that for electrons is the insulator's conduction edge less the channel's. By our own rule, the glass's valence edge passes over one filled level for every 20 anions, which in oxides usually puts it 0.2 to 0.7 eV under the highest, and with nitrogen can put it further. Its conduction edge passes over up to as many empty levels that are spread over fewer than ten atoms.", "notes_on_the_results": {"why_null": "Most of this design's stacks have no gap, so charge can cross their interfaces and pin the line-up. The mean barriers are left null, as are those of each stack with no gap."}, "run_times": ["r²SCAN and HSE06 on the channel's crystal in our DFT code (8 atoms): 8 s on 16 vCPUs (Intel Xeon).", "melt, quench and vibrations of the glass with PET-MAD, 6 runs (103 atoms): 1,236 to 3,499 s each on 4 vCPUs (AMD EPYC, Intel Xeon).", "r²SCAN relaxation of the glass in our DFT code, 6 runs (103 atoms): 141 to 902 s each on 16 vCPUs (AMD EPYC, Intel Xeon).", "levels of the glass in our DFT code, once with HSE06 and twice with dielectric-dependent PBE0, 6 runs (103 atoms): 292 to 436 s each on 16 vCPUs (AMD EPYC, Intel Xeon).", "melt and quench of the insulator on the channel with PET-MAD, 10 runs (282 atoms): 627 to 1,756 s each on 16 vCPUs (AMD EPYC, Intel Xeon).", "r²SCAN relaxation of the stack in our DFT code, 10 runs (378 atoms): 226 to 593 s each on 16 vCPUs (AMD EPYC, Intel Xeon)."]}